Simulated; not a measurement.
{"material": "WB", "structure_type": "space group Cmcm", "space_group": "Cmcm (63)", "method": "Plane-wave PAW DFT, on a perfect, fully ordered crystal. r²SCAN, PBEsol and RPBE each relaxed it at 0 K within its space group, and searched its primitive cell for a lower electronic or magnetic state. Each keeps its own lattice. The main method is r²SCAN, whose lattice and moments any further method takes, with no such search. Spin–orbit coupling is left out unless it's named. Each film or square line is a flawless single crystal at 295 K, with the bulk's bands, and with walls that are assumed to scatter every electron diffusely. Grain boundaries, liners, surface states and confinement are left out, so the narrowest widths only show that model's limit. It's solved in the relaxation-time approximation, in which each state takes the transport time of the nearest patch of the Fermi surface in the bulk's full Boltzmann solution for scattering by phonons. A mean is over 192 evenly spread orientations, as for long grains in series.", "lab_check": "This model passed its lab check on elemental metals' films. With diffuse faces the main method differed from 16 measured rises in resistivity of thin single-crystal films, of 6 elemental metals and nearly all from one laboratory, by 39% on average (12 too low), where our limit for passing is 50%, and gave about half of the one magnet's. It differed from 12 less certain values by a factor of 1.5 on average. An earlier study of this model missed a stricter limit on more films. Lines are unchecked. No compound has a firm check.", "conventional_cell_by_method": {"r²SCAN": {"a_A": 3.1614, "b_A": 8.4582, "c_A": 3.0951}, "PBEsol": {"a_A": 3.153, "b_A": 8.4454, "c_A": 3.0835}, "RPBE": {"a_A": 3.1928, "b_A": 8.5403, "c_A": 3.117}}, "primitive_cell_in_r²SCAN": {"vectors_A": [[1.5807, -4.2291, 0.0], [1.5807, 4.2291, 0.0], [0.0, 0.0, 3.0951]], "fractional_sites": [["W", 0.8554, 0.1446, 0.25], ["W", 0.1446, 0.8554, 0.75], ["B", 0.5613, 0.4387, 0.25], ["B", 0.4387, 0.5613, 0.75]]}, "largest_difference_from_a_fuller_solution_on_the_Cartesian_axes_at_5_to_20_nm_percent": {"r²SCAN": 2.9, "PBEsol": 2.8, "RPBE": 2.9, "r²SCAN with spin–orbit coupling": 2.6}, "widths_nm": [2, 3, 4, 5, 7, 10, 15, 20, 30, 50], "mean_resistivity_uohm_cm": {"r²SCAN": {"bulk": 13.3, "film": [31.1, 25.6, 22.7, 20.9, 18.7, 17.0, 15.7, 15.1, 14.4, 13.9], "line": [51.0, 38.6, 32.2, 28.4, 24.0, 20.6, 18.1, 16.8, 15.6, 14.6]}, "PBEsol": {"bulk": 13.2, "film": [30.4, 25.1, 22.3, 20.5, 18.4, 16.8, 15.5, 14.9, 14.3, 13.9], "line": [49.4, 37.5, 31.4, 27.7, 23.5, 20.3, 17.8, 16.6, 15.4, 14.5]}, "RPBE": {"bulk": 15.1, "film": [33.0, 27.4, 24.4, 22.6, 20.4, 18.8, 17.5, 16.8, 16.2, 15.7], "line": [52.5, 40.1, 33.8, 30.0, 25.6, 22.3, 19.8, 18.5, 17.3, 16.4]}, "r²SCAN with spin–orbit coupling": {"bulk": 14.9, "film": [33.5, 27.7, 24.7, 22.7, 20.5, 18.8, 17.4, 16.7, 16.1, 15.6], "line": [54.0, 41.1, 34.5, 30.5, 26.0, 22.5, 19.8, 18.5, 17.2, 16.3]}}, "least_and_most_of_the_orientations_tried_in_r²SCAN_uohm_cm": {"film": {"5 nm": [16.2, 29.4], "10 nm": [13.6, 22.9], "20 nm": [12.2, 19.6]}, "line": {"5 nm": [22.5, 37.6], "10 nm": [16.6, 26.9], "20 nm": [13.6, 21.5]}}, "by_top_face_in_r²SCAN_uohm_cm": {"(001), with the current along [100]": {"film": {"5 nm": 29.4, "10 nm": 22.9, "20 nm": 19.6}, "line": {"5 nm": 37.5, "10 nm": 26.9, "20 nm": 21.5}}, "(001), with the current at right angles to [100]": {"film": {"5 nm": 22.7, "10 nm": 17.3, "20 nm": 14.6}, "line": {"5 nm": 28.0, "10 nm": 19.8, "20 nm": 15.8}}, "(100), with the current along [001]": {"film": {"5 nm": 16.9, "10 nm": 13.8, "20 nm": 12.2}, "line": {"5 nm": 22.5, "10 nm": 16.6, "20 nm": 13.6}}, "(100), with the current at right angles to [001]": {"film": {"5 nm": 17.9, "10 nm": 15.1, "20 nm": 13.7}, "line": {"5 nm": 28.0, "10 nm": 19.8, "20 nm": 15.8}}, "(010), with the current along [001]": {"film": {"5 nm": 16.2, "10 nm": 13.6, "20 nm": 12.2}, "line": {"5 nm": 22.5, "10 nm": 16.6, "20 nm": 13.6}}, "(010), with the current at right angles to [001]": {"film": {"5 nm": 25.2, "10 nm": 20.9, "20 nm": 18.7}, "line": {"5 nm": 37.4, "10 nm": 26.8, "20 nm": 21.5}}, "(110), with the current along [001]": {"film": {"5 nm": 17.2, "10 nm": 13.9, "20 nm": 12.3}, "line": {"5 nm": 22.5, "10 nm": 16.7, "20 nm": 13.6}}, "(110), with the current at right angles to [001]": {"film": {"5 nm": 20.3, "10 nm": 16.4, "20 nm": 14.5}, "line": {"5 nm": 29.8, "10 nm": 21.1, "20 nm": 16.8}}, "(101), with the current along [10-1]": {"film": {"5 nm": 19.8, "10 nm": 16.7, "20 nm": 15.2}, "line": {"5 nm": 27.2, "10 nm": 20.3, "20 nm": 16.9}}, "(101), with the current at right angles to [10-1]": {"film": {"5 nm": 20.0, "10 nm": 16.1, "20 nm": 14.1}, "line": {"5 nm": 28.0, "10 nm": 19.8, "20 nm": 15.8}}, "(011), with the current along [100]": {"film": {"5 nm": 28.6, "10 nm": 22.6, "20 nm": 19.4}, "line": {"5 nm": 37.6, "10 nm": 26.9, "20 nm": 21.5}}, "(011), with the current at right angles to [100]": {"film": {"5 nm": 19.4, "10 nm": 15.8, "20 nm": 13.9}, "line": {"5 nm": 24.8, "10 nm": 18.4, "20 nm": 15.2}}, "(111), with the current along [10-1]": {"film": {"5 nm": 20.0, "10 nm": 16.8, "20 nm": 15.2}, "line": {"5 nm": 27.2, "10 nm": 20.3, "20 nm": 16.9}}, "(111), with the current at right angles to [10-1]": {"film": {"5 nm": 19.5, "10 nm": 16.0, "20 nm": 14.1}, "line": {"5 nm": 27.6, "10 nm": 19.7, "20 nm": 15.9}}}, "mean_resistivity_of_a_10_nm_line": {"range_across_methods_as_percent_of_their_mean": 10.0, "over_copper's_in_the_same_functional": {"r²SCAN": 2.54, "PBEsol": 2.53, "RPBE": 2.57, "r²SCAN with spin–orbit coupling": 2.77}}, "mean_resistivity_of_a_5_nm_line": {"range_across_methods_as_percent_of_their_mean": 9.7, "over_copper's_in_the_same_functional": {"r²SCAN": 1.96, "PBEsol": 1.93, "RPBE": 1.94, "r²SCAN with spin–orbit coupling": 2.11}}, "run_times": ["r²SCAN relaxation of the crystal, with a search for lower electronic states, in the DFT code (4 atoms): 56 s on 32 vCPUs (AMD EPYC).", "PBEsol relaxation of the crystal, with a search for lower electronic states, in the DFT code (4 atoms): 50 s on 32 vCPUs (Intel Xeon).", "RPBE relaxation of the crystal, with a search for lower electronic states, in the DFT code (4 atoms): 65 s on 32 vCPUs (Intel Xeon).", "r²SCAN phonons and phonon-limited resistivity, in the DFT code (4 atoms): 1,797 s on 32 vCPUs (Intel Xeon).", "PBEsol phonons and phonon-limited resistivity, in the DFT code (4 atoms): 73 s on one H100.", "RPBE phonons and phonon-limited resistivity, in the DFT code (4 atoms): 120 s on one H100.", "r²SCAN with spin–orbit coupling phonons and phonon-limited resistivity, in the DFT code (4 atoms): 18,119 s on 32 vCPUs (Intel Xeon)."]}